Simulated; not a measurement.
{"formula": "ZnFe3(P2O7)2", "space_group": "P2_1/c", "property": "band gap", "method": {"name": "HSE06, without phonons or spin–orbit coupling", "program": "dft", "known_error": "In our tests on 44 magnetic insulators of 3d metals, HSE06 missed the measured gap, mostly an edge of absorption, by 0.7 eV on average, and was usually too wide."}, "notes": ["Excitations within a partly filled d shell can absorb light far below this gap.", "Coordinates of k are in the reciprocal axes of the conventional cell.", "The remaining notes are on the crystal's structure and ground state.", "r²SCAN+U can choose the wrong magnetic order, or give one to a crystal that really has none."], "caution": "The crystal's structure or ground state is in some doubt; see the notes after the results.", "values": {"band_gap_eV": 3.22, "gap_type": "direct", "valence_top_at": "Γ", "conduction_bottom_at": "Γ", "least_direct_gap_eV": 3.22, "sizes_of_the_largest_moments_within_atomic_spheres_μB": {"Fe": 3.45}}, "structure": {"cell": {"a": 7.194, "b": 7.413, "c": 9.64, "beta": 112.11}, "sites": [["Zn", "2a", 0, 0, 0], ["Fe", "2b", 0.5, 0, 0], ["Fe", "4e", 0.3145, 0.1325, 0.4837], ["P", "4e", 0.076, 0.0874, 0.7013], ["P", "4e", 0.3568, 0.7036, 0.1871], ["O", "4e", 0.1324, 0.2337, 0.6141], ["O", "4e", 0.1428, 0.5525, 0.8396], ["O", "4e", 0.1515, 0.6023, 0.161], ["O", "4e", 0.1838, 0.1092, 0.8735], ["O", "4e", 0.2933, 0.6175, 0.6053], ["O", "4e", 0.4725, 0.5882, 0.1178], ["O", "4e", 0.4638, 0.71, 0.3581]], "relaxed_in": "r²SCAN+U (U = 2.5 eV on Fe)", "starting_structure": "a calculated one from the Materials Project"}, "ground_state": {"method": "r²SCAN+U", "program": "dft", "energy_above_hull_meV_per_atom": 50, "band_gap_eV": 2.59, "magnetic_order": "ferrimagnetic", "kind_of_order_is_decided_in_this_method": false}, "notes_on_the_results": {"notes": ["Both edges belong to the minority spin.", "The valence bands are as high at a point near k = (0, 0.33, 0), to within 0.01 eV.", "The remaining notes are on the crystal's structure and ground state.", "The magnetic order is undecided, since the lowest states are too close to rank with confidence."]}, "run_times": {"this_property": ["HSE06 single point with band energies (44 atoms, 20 k-points, bands at 7 k-points, spin-polarised): 1.8 min on 32 vCPUs (AMD EPYC)."]}}